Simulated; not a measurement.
{"formula": "Rb2ZrCl6", "space_group": "Fm-3m", "property": "surface energy and band edges", "of": {"face": "(1 1 0)", "termination": "half a plane of Cl, with Rb2ZrCl2 at 1.74 Å beneath it as cut"}, "method": {"name": "r²SCAN+rVV10 on a slab, with HSE06 for the band edges that are marked so", "program": "dft", "known_error": "In our tests on ten faces, ionisation energies were on average 0.4 eV off in HSE06 and 0.8 in r²SCAN, and up to 1.1 and 1.7 too low (MgO), and seven faces' affinities 0.3 and 0.4 eV off on average, and up to 0.9 and 1.2; the surface energy is untested."}, "notes": ["The cut leaves half of one plane on each side, and a face that ends in a whole plane can have very different values.", "The cut breaks 16.8 Rb–Cl (3.55 Å) bonds per nm², for the two new faces together.", "The slab is bare and stoichiometric. A learned potential (PET-OMat) chose its cut and starting positions, from which r²SCAN+rVV10 relaxed it, with its middle held. A reconstruction may have been missed.", "The remaining notes are on the crystal's structure and ground state.", "The gap of a halide in r²SCAN+rVV10 is typically 25 to 35% too narrow, by our tests."], "structure": {"cell": {"a": 10.053}, "sites": [["Rb", "8c", 0.25, 0.25, 0.25], ["Zr", "4a", 0, 0, 0], ["Cl", "24e", 0.2454, 0, 0]], "relaxed_in": "r²SCAN+rVV10", "starting_structure": "a measured one from the Crystallography Open Database", "slab": {"atoms": 45, "thickness_A": 17.8, "surface_cell": {"a": 7.11, "b": 10.05, "gamma": 90.0}}}, "values": {"surface_energy_J_per_m2": 0.19, "ionisation_energy_eV": 7.65, "electron_affinity_eV": 3.7, "ionisation_energy_hse06_eV": 8.23, "electron_affinity_hse06_eV": 3.39, "gap_at_face_eV": 3.94, "tensile_surface_stress_averaged_over_directions_N_per_m": 0.0, "outer_atoms_move_out_from_slab_middle_A": {"Cl": -0.04}}, "ground_state": {"method": "r²SCAN+rVV10", "program": "dft", "energy_above_hull_meV_per_atom": 0, "magnetic_order": "none"}, "run_times": {"this_property": ["The learned potential PET-OMat, first guess at the structure, which DFT may not use (9 atoms): 10 s on 4 vCPUs (AMD EPYC).", "The learned potential PET-OMat, screening and relaxations of candidate slabs, 3 runs (at most 128 atoms): from 80 s (1 face) to 5.0 min (7 faces) on 16 vCPUs (AMD EPYC), summing to 8.7 min.", "r²SCAN+rVV10 relaxation in a fixed cell, 6 runs (cell with vacuum): from 15 s (27 atoms, 9 k-points, 6 steps) to 50 s (72 atoms, 9 k-points, 4 steps) on 16 vCPUs (AMD EPYC), summing to 2.5 min.", "r²SCAN+rVV10 single point, 8 runs: from 8 s (9 atoms, 45 k-points) to 27 s (27 atoms, 9 k-points, cell with vacuum) on 4 vCPUs (AMD EPYC), summing to 2.5 min.", "r²SCAN+rVV10 single point, 4 runs (cell with vacuum): from 13 s (45 atoms, 6 k-points) to 36 s (72 atoms, 9 k-points) on 16 vCPUs (AMD EPYC), summing to 91 s.", "r²SCAN+rVV10 single point with band energies, 3 runs (cell with vacuum): from 17 s (36 atoms, 9 k-points, bands at 7 k-points) to 80 s (72 atoms, 9 k-points, bands at 15 k-points) on 16 vCPUs (AMD EPYC), summing to 2.0 min.", "r²SCAN+rVV10 single point with band energies (9 atoms, 3×3×3 k-mesh, bands at 1 k-point): 6 s on 4 vCPUs (AMD EPYC).", "HSE06 single point, 4 runs: from 7 s (9 atoms, 3×3×3 k-mesh) to 60 s (45 atoms, 2 k-points, cell with vacuum) on 16 vCPUs (AMD EPYC), summing to 2.0 min.", "Together these used 4.6 vCPU-hours.", "These runs were for 3 cuts of its faces together."]}}